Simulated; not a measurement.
{"material": "amorphous SiO₂/largely crystalline HfO₂ with an oxide layer of 75% Po and 25% La", "family": "dipole layers between amorphous silica and largely crystalline hafnia", "design": {"dopant": "La", "codopant": "Po", "share": 75}, "added_cations_1e14_per_cm2": {"La": 1.81, "Po": 5.44}, "method": "Learned potentials made this structure. NEP89 quenched the two films, and PET-MAD relaxed them, and then, with every mass set to 25 u, melted the middle of the stack at 5000 K, held it at 3200 K for 4.5 ps, cooled it to 1400 K in 9 ps and then to 100 K, and relaxed it. r²SCAN at 500 eV (PAW, Γ point, dipole correction) then relaxed it for up to 12 steps, towards 0.12 eV/Å. Atoms tagged 0 stayed where the potentials put them, and those tagged 2 moved as one body. The undoped stacks' and crystalline oxides' values were calculated beforehand in the DFT code, with the same PAW files. A threshold shift is the vacuum step of a blank, which is the same stack with a layer of HfO₂, less this stack's.", "check_against_measurements": "This method missed its check: for six elements, differences between mean shifts were 0.32 V off, where 0.25 was allowed and predicting no change gives 0.44. That supports a large change's direction, and not its size. The other quantities are unchecked. No measured shift was compared for Po.", "limits": "There is no silicon channel, gate metal or fixed charge, and the layer was put at the interface by hand. The potentials have no explicit long-range electrostatics. PET-MAD's energies favour large dipoles more than r²SCAN's do, so it probably exaggerates differences between layers. The slab's free faces can set its gap. The melt's height is fixed by an assumed volume for each oxide, which the added thickness mostly repeats.", "note": "This is one small glass. Its step scatters from glass to glass by 0.6 to 1.2 V, depending on the layer, so only the mean of many is a prediction. A state's shares are as the DFT code divides it among the atoms, and another division would give other shares.", "zero_of_the_shifts": "The blank only adds HfO₂ to HfO₂, which should shift nothing, yet its vacuum step lies 0.26 ± 0.05 V from that of the stack with no layer, for an unknown cause. So the zero of these shifts is unsure by about that much, and those from the blank were mostly more negative than the measured ones.", "threshold_shift_of_all_cells_V": {"mean": -0.697, "standard_error": 0.066, "cells": 127, "mean_from_the_stack_with_no_layer": -0.438}, "r2SCAN": {"vacuum_step_hafnia_less_silica_eV": -0.686, "slab_gap_eV": 2.795, "highest_filled_state_shares": {"O": 0.94, "Si": 0.0, "Hf": 0.05, "Po": 0.0, "La": 0.0}, "lowest_empty_state_shares": {"O": 0.47, "Si": 0.0, "Hf": 0.05, "Po": 0.47, "La": 0.01}, "threshold_shift_V": -0.289, "largest_force_left_eV_per_angstrom": 0.096, "dopants": {"La": {"effective_coordination_number": 5.74, "oxygen_bond_angstrom": 2.457, "share_of_its_oxygens_on_Si": 0.27, "share_of_its_oxygens_on_Hf": 0.64}, "Po": {"effective_coordination_number": 3.55, "oxygen_bond_angstrom": 2.086, "share_of_its_oxygens_on_Si": 0.16, "share_of_its_oxygens_on_Hf": 0.58}}, "Si_O_Si_bridges": 46, "oxygens_on_one_Si": 4, "O_O_bonds": 0}, "structure_from_the_learned_potentials": {"cell_angstrom": [10.5, 10.5, 30.0], "elements": "O O O O O O Si O Si Si Si O O O O O Si Si Si O O O O O O Si Si Si O O O Si O O O O Si O O O O Si O O O O Si Si O O Si Si O O Si O O O O O Si Si Si Si O O O Si O O O Si O O Hf O O Hf O Hf O O O Hf O Hf O O O O Hf O Hf Hf Hf Hf O O O O O O Hf O O O Hf O Hf O O O O Hf O O Hf Hf O O O Hf O O Hf O Hf O O O Hf Hf O O O Hf Hf O O O O Hf O O O O Po O Po Po O O O O O O O O La La O Po Po O O Po O", "tags": "10111001101101000101001001100010000101111001000010001111001111100101010121112212222122111221211121121122211112112222121221122112211122122111222111111111111111111111111", "positions_angstrom": [[7.774, 2.606, 9.952], [5.072, 6.774, 6.664], [5.679, 5.884, 10.037], [7.819, 4.236, 11.853], [1.671, 8.61, 11.972], [7.881, 7.636, 6.327], [1.552, 8.604, 6.669], [6.02, 8.289, 11.07], [4.087, 5.706, 9.967], [4.148, 9.952, 6.502], [8.343, 0.014, 11.877], [3.423, 7.106, 10.518], [2.979, 3.093, 6.571], [3.684, 1.822, 13.051], [3.766, 5.393, 8.394], [9.77, 1.144, 8.758], [4.413, 2.364, 6.803], [5.926, 8.905, 12.576], [8.202, 1.289, 9.162], [1.942, 6.081, 12.409], [1.189, 4.68, 8.153], [5.832, 3.13, 6.495], [3.815, 8.037, 21.012], [2.469, 7.542, 7.534], [9.342, 5.638, 5.606], [1.949, 7.19, 11.212], [2.066, 2.022, 13.271], [9.357, 4.074, 6.052], [6.7, 7.83, 8.518], [0.802, 9.751, 7.533], [0.965, 6.77, 10.01], [0.252, 5.694, 9.014], [4.373, 0.968, 5.954], [9.897, 6.681, 8.013], [2.63, 5.498, 6.071], [8.033, 6.661, 10.587], [3.447, 0.871, 8.956], [5.08, 10.291, 12.502], [0.661, 9.94, 10.137], [5.811, 2.291, 11.666], [9.699, 5.958, 12.459], [7.42, 2.819, 6.774], [1.883, 1.278, 8.772], [1.828, 3.538, 12.731], [0.444, 3.66, 5.964], [4.423, 2.023, 8.391], [1.805, 4.212, 6.696], [0.62, 0.262, 8.772], [2.719, 0.746, 17.46], [3.784, 10.035, 8.094], [9.432, 7.019, 6.473], [6.34, 7.835, 6.941], [1.418, 0.837, 12.351], [9.787, 4.843, 10.026], [6.62, 7.204, 10.035], [3.992, 5.076, 13.618], [8.34, 2.939, 5.366], [7.462, 1.465, 7.708], [5.43, 7.978, 13.758], [3.801, 0.811, 10.536], [4.626, 1.193, 11.877], [8.826, 5.395, 11.237], [2.926, 4.752, 12.481], [3.541, 6.37, 7.119], [8.438, 3.956, 7.45], [7.979, 0.042, 10.259], [2.795, 9.296, 5.796], [7.371, 2.725, 11.511], [5.598, 9.187, 6.376], [9.806, 9.923, 12.33], [0.24, 7.899, 5.93], [0.824, 9.974, 11.727], [7.794, 3.097, 22.615], [0.371, 7.477, 14.578], [5.273, 3.023, 20.373], [8.781, 0.764, 16.366], [7.793, 10.098, 22.616], [3.955, 1.343, 23.113], [10.318, 9.982, 18.64], [1.29, 6.592, 24.208], [7.837, 1.345, 24.573], [10.322, 6.594, 22.814], [10.321, 3.094, 22.816], [2.272, 3.282, 20.462], [2.584, 4.843, 24.584], [1.29, 3.092, 24.208], [8.91, 9.041, 20.68], [2.164, 9.303, 19.307], [9.564, 3.206, 18.9], [7.837, 4.844, 24.571], [6.544, 3.092, 24.202], [2.316, 5.465, 15.847], [9.207, 4.843, 23.1], [8.251, 2.934, 20.416], [7.21, 1.57, 17.306], [8.656, 8.643, 18.622], [0.144, 1.343, 24.629], [6.742, 8.134, 19.924], [1.276, 6.803, 18.67], [5.398, 1.342, 24.634], [9.822, 8.037, 17.099], [3.854, 1.604, 21.068], [1.29, 10.092, 24.209], [0.143, 4.844, 24.63], [2.544, 6.596, 22.627], [7.131, 8.208, 17.234], [10.411, 5.126, 19.002], [3.772, 2.735, 18.974], [0.284, 10.166, 20.579], [10.32, 10.092, 22.817], [6.584, 1.597, 21.029], [4.0, 3.032, 16.091], [5.068, 10.092, 22.821], [6.544, 6.591, 24.202], [2.584, 1.346, 24.585], [5.397, 8.341, 24.633], [3.343, 0.458, 19.407], [9.207, 1.343, 23.101], [9.322, 1.268, 21.019], [2.542, 3.097, 22.625], [7.795, 6.596, 22.615], [6.903, 10.185, 20.586], [7.686, 0.092, 18.791], [2.585, 8.345, 24.582], [3.956, 8.342, 23.111], [1.469, 1.366, 20.083], [1.296, 8.638, 17.492], [5.397, 4.842, 24.633], [7.836, 8.344, 24.57], [1.263, 5.028, 20.567], [2.118, 7.188, 20.587], [7.379, 6.191, 20.475], [0.143, 8.341, 24.63], [5.068, 3.092, 22.821], [6.793, 2.824, 18.871], [6.544, 10.091, 24.203], [9.208, 8.342, 23.1], [0.772, 8.351, 21.28], [5.598, 0.753, 16.591], [9.077, 4.831, 20.898], [5.068, 6.592, 22.819], [3.955, 4.842, 23.112], [2.542, 10.099, 22.626], [6.614, 4.428, 20.856], [5.122, 10.187, 19.534], [1.722, 1.885, 14.835], [5.378, 7.752, 18.165], [8.825, 6.55, 19.093], [10.385, 5.605, 14.405], [3.745, 1.044, 15.746], [9.849, 5.044, 16.881], [5.013, 6.348, 16.312], [3.87, 4.482, 20.954], [0.706, 9.994, 16.062], [1.543, 3.792, 18.237], [5.99, 5.939, 18.862], [7.462, 9.518, 12.82], [8.36, 5.973, 14.829], [9.3, 9.176, 15.165], [0.296, 1.543, 17.199], [3.046, 8.257, 16.57], [3.315, 4.487, 17.357], [3.68, 6.946, 14.883], [3.542, 4.541, 10.965], [7.568, 3.296, 16.217], [7.811, 5.242, 16.67], [8.222, 1.581, 12.34]]}, "structure_after_r2SCAN": {"cell_angstrom": [10.5, 10.5, 30.0], "elements": "O O O O O O Si O Si Si Si O O O O O Si Si Si O O O O O O Si Si Si O O O Si O O O O Si O O O O Si O O O O Si Si O O Si Si O O Si O O O O O Si Si Si Si O O O Si O O O Si O O Hf O O Hf O Hf O O O Hf O Hf O O O O Hf O Hf Hf Hf Hf O O O O O O Hf O O O Hf O Hf O O O O Hf O O Hf Hf O O O Hf O O Hf O Hf O O O Hf Hf O O O Hf Hf O O O O Hf O O O O Po O Po Po O O O O O O O O La La O Po Po O O Po O", "tags": "10111001101101000101001001100010000101111001000010001111001111100101010121112212222122111221211121121122211112112222121221122112211122122111222111111111111111111111111", "positions_angstrom": [[7.795, 2.606, 9.953], [5.072, 6.774, 6.664], [5.715, 5.843, 10.019], [7.879, 4.221, 11.868], [1.663, 8.511, 11.964], [7.881, 7.636, 6.327], [1.552, 8.604, 6.669], [6.002, 8.291, 11.012], [4.123, 5.656, 9.947], [4.148, 9.952, 6.502], [8.355, -0.014, 11.836], [3.465, 7.041, 10.533], [2.979, 3.093, 6.571], [3.674, 1.764, 12.97], [3.766, 5.393, 8.394], [9.77, 1.144, 8.758], [4.413, 2.364, 6.803], [5.94, 8.869, 12.53], [8.202, 1.289, 9.162], [2.003, 5.936, 12.339], [1.189, 4.68, 8.153], [5.832, 3.13, 6.495], [3.928, 7.532, 20.503], [2.469, 7.542, 7.534], [9.342, 5.638, 5.606], [1.979, 7.098, 11.203], [2.047, 1.923, 13.151], [9.357, 4.074, 6.052], [6.7, 7.83, 8.518], [0.802, 9.751, 7.533], [0.998, 6.754, 9.984], [0.252, 5.694, 9.014], [4.373, 0.968, 5.954], [9.897, 6.681, 8.013], [2.63, 5.498, 6.071], [8.042, 6.672, 10.604], [3.447, 0.871, 8.956], [5.129, 10.282, 12.51], [0.675, 9.845, 10.072], [5.853, 2.267, 11.664], [9.773, 5.991, 12.424], [7.42, 2.819, 6.774], [1.883, 1.278, 8.772], [1.799, 3.418, 12.57], [0.444, 3.66, 5.964], [4.423, 2.023, 8.391], [1.805, 4.212, 6.696], [0.62, 0.262, 8.772], [2.8, 0.337, 17.099], [3.784, 10.035, 8.094], [9.432, 7.019, 6.473], [6.34, 7.835, 6.941], [1.448, 0.747, 12.197], [9.785, 4.842, 10.012], [6.63, 7.182, 10.022], [4.104, 4.809, 13.389], [8.34, 2.939, 5.366], [7.462, 1.465, 7.708], [5.437, 7.925, 13.683], [3.857, 0.759, 10.51], [4.674, 1.166, 11.842], [8.859, 5.411, 11.246], [2.954, 4.578, 12.331], [3.541, 6.37, 7.119], [8.438, 3.956, 7.45], [7.967, 0.027, 10.231], [2.795, 9.296, 5.796], [7.412, 2.72, 11.519], [5.598, 9.187, 6.376], [9.815, 9.851, 12.249], [0.24, 7.899, 5.93], [0.838, 9.872, 11.655], [7.908, 2.631, 22.177], [0.652, 7.106, 14.614], [5.353, 2.589, 19.947], [8.836, 0.365, 15.929], [7.907, 9.632, 22.178], [4.069, 0.878, 22.674], [10.39, 9.542, 18.205], [1.404, 6.127, 23.769], [7.951, 0.88, 24.134], [10.436, 6.129, 22.375], [10.435, 2.628, 22.377], [2.351, 2.83, 20.053], [2.698, 4.377, 24.145], [1.404, 2.627, 23.77], [9.013, 8.597, 20.242], [2.214, 8.858, 18.887], [9.617, 2.759, 18.448], [7.951, 4.379, 24.132], [6.658, 2.626, 23.764], [2.35, 5.09, 15.537], [9.321, 4.378, 22.662], [8.329, 2.479, 19.993], [7.281, 1.175, 16.865], [8.675, 8.224, 18.22], [0.258, 0.877, 24.19], [6.789, 7.715, 19.659], [1.32, 6.359, 18.235], [5.512, 0.876, 24.195], [9.795, 7.632, 16.71], [3.965, 1.141, 20.636], [1.404, 9.626, 23.77], [0.257, 4.378, 24.191], [2.658, 6.13, 22.188], [7.062, 7.831, 16.978], [10.464, 4.691, 18.611], [3.84, 2.3, 18.566], [0.379, 9.696, 20.146], [10.434, 9.627, 22.379], [6.663, 1.166, 20.603], [4.092, 2.638, 15.732], [5.182, 9.627, 22.382], [6.658, 6.126, 23.763], [2.698, 0.88, 24.146], [5.511, 7.876, 24.195], [3.41, -0.012, 19.022], [9.321, 0.878, 22.662], [9.386, 0.796, 20.576], [2.656, 2.632, 22.187], [7.909, 6.131, 22.177], [7.026, 9.781, 20.198], [7.755, -0.298, 18.378], [2.699, 7.879, 24.144], [4.07, 7.877, 22.672], [1.55, 0.916, 19.687], [1.299, 8.206, 17.05], [5.511, 4.377, 24.195], [7.95, 7.878, 24.132], [1.35, 4.587, 20.143], [2.189, 6.715, 20.156], [7.438, 5.734, 20.098], [0.257, 7.876, 24.192], [5.182, 2.627, 22.382], [6.859, 2.404, 18.44], [6.658, 9.626, 23.764], [9.322, 7.877, 22.662], [0.864, 7.884, 20.859], [5.664, 0.351, 16.137], [9.18, 4.374, 20.455], [5.182, 6.126, 22.38], [4.069, 4.377, 22.674], [2.656, 9.633, 22.188], [6.722, 3.956, 20.46], [5.211, 9.713, 19.085], [1.662, 1.712, 14.681], [5.365, 7.416, 18.031], [8.833, 6.094, 18.662], [10.471, 5.308, 14.322], [3.814, 0.653, 15.413], [9.865, 4.647, 16.519], [5.024, 5.914, 16.055], [3.954, 4.032, 20.524], [0.788, 9.598, 15.642], [1.609, 3.37, 17.828], [6.004, 5.548, 18.573], [7.488, 9.462, 12.756], [8.425, 5.768, 14.639], [9.348, 8.795, 14.782], [0.384, 1.168, 16.828], [3.158, 7.962, 16.256], [3.386, 4.08, 16.987], [3.75, 6.64, 14.682], [3.538, 4.413, 10.806], [7.595, 2.95, 15.801], [7.8, 4.864, 16.359], [8.265, 1.545, 12.314]]}, "run_times": ["melt and quench of 2 cells with the learned potential PET-MAD, 64 runs (167 atoms): 2,121 to 5,614 s each on 4 vCPUs (AMD EPYC, Intel Xeon).", "r²SCAN relaxation, 128 runs (167 atoms): 525 to 2,650 s each on 16 vCPUs (AMD EPYC, Intel Xeon).", "HSE06 single point, 4 runs (167 atoms): 605 to 1,013 s each on 16 vCPUs (AMD EPYC)."]}